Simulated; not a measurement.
{"formula": "LuTa3O9", "space_group": "Pnma", "property": "effective masses", "method": {"name": "r²SCAN without spin–orbit coupling or phonons, as the bare bands' conductivity masses, averaged over each edge's carriers at 300 K", "program": "The DFT code and BoltzTraP2 26.3.1", "known_error": "In our tests against HSE06 with spin–orbit coupling, r²SCAN's mean masses were 8% off for the electrons of 12 semiconductors and 13% off for the holes of nine, which were mostly too light."}, "notes": ["A carrier's mass is the harmonic mean over directions.", "The distance to the next band is the least at one k-point, among the states within 0.1 eV of the edge.", "A density-of-states mass gives the effective density of states at 300 K, and can lie under the conductivity mass where a band isn't parabolic.", "Spin–orbit coupling on its heavy atoms can change the masses markedly.", "r²SCAN puts lutetium's filled 4f level too high, so it may form the valence top here or mix into it, where a real crystal's doesn't.", "The remaining notes are on the crystal's structure and ground state.", "In a wide-gap oxide of Ti, V, Nb, Ta, Mo or W, the gap in r²SCAN is typically 0 to 15% below the measured edge of absorption, by our tests."], "caution": "The crystal's structure or ground state is in some doubt; see the notes after the results.", "structure": {"cell": {"a": 6.365, "b": 7.535, "c": 12.423}, "sites": [["Lu", "4c", 0.0594, 0.25, 0.4651], ["Ta", "4a", 0, 0, 0], ["Ta", "8d", 0.1948, 0.0027, 0.7116], ["O", "4c", 0.1469, 0.25, 0.663], ["O", "4c", 0.3023, 0.25, 0.1903], ["O", "4c", 0.4226, 0.25, 0.4702], ["O", "8d", 0.0075, 0.0505, 0.8423], ["O", "8d", 0.1136, 0.0426, 0.3315], ["O", "8d", 0.2016, 0.534, 0.5344]], "relaxed_in": "r²SCAN", "starting_structure": "a calculated one from the Materials Project"}, "values": {"electron_mass_mₑ": 1.4, "electron_masses_by_direction_mₑ": {"along b": 0.62, "along c": 2.4, "along a": 7.0}, "electron_density_of_states_mass_mₑ": 2.2, "effective_density_of_conduction_states_at_300_K_per_cm3": 8.1e+19, "conduction_bottom_at": "Γ", "distance_to_the_next_conduction_band_eV": 0.0, "hole_mass_mₑ": 2.4, "hole_masses_by_direction_mₑ": {"along c": 2.1, "along a": 2.5, "along b": 2.9}, "hole_density_of_states_mass_mₑ": 2.2, "effective_density_of_valence_states_at_300_K_per_cm3": 7.9e+19, "valence_top_at": "Γ", "distance_to_the_next_valence_band_eV": 0.05}, "ground_state": {"method": "r²SCAN", "program": "dft", "energy_above_hull_meV_per_atom": 21, "magnetic_order": "none"}, "notes_on_the_results": {"notes": ["The remaining notes are on the crystal's structure and ground state.", "Another structure of this formula, one from the Materials Project in space group P2_1/m, lies 16 meV per atom below the crystal."]}, "run_times": {"this_property": ["r²SCAN single point with band energies, 5 runs (52 atoms, 18 k-points): from 22 s (bands at 27 k-points) to 2.9 min (bands at 320 k-points) on 16 vCPUs (AMD EPYC), summing to 8.8 min.", "BoltzTraP2, band interpolation and Boltzmann transport (52 atoms, 10 bands, 391 irreducible k-points): 6 s on 4 vCPUs (AMD EPYC).", "Together these used 2.4 vCPU-hours."]}}